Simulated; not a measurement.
{"formula": "LaCuOTe", "space_group": "P4/nmm", "property": "relaxed structure and ground state", "method": {"name": "rev-vdW-DF2", "program": "VASP 6.6.1", "in_general": "The crystal is relaxed with density functional theory in VASP, a plane-wave PAW code, using rev-vdW-DF2, a nonlocal van der Waals functional, with spin. DFT starts from a learned potential's guess (PET-MAD or PET-OMat) where that lies near the starting structure, and from the starting structure too where the guess goes far. A few collinear magnetic orders are tried wherever a moment survives, and the relaxation keeps the starting symmetry unless such an order lowers it. All this is at 0 K, for perfectly ordered crystals, without zero-point energy, spin–orbit coupling or a Hubbard U. VASP gives the energies, forces and stresses, and our own optimiser moves the atoms and the cell, with the stress corrected for the finite cutoff.", "caveats": ["Spin–orbit coupling, which is left out, may narrow this gap. In our tests on 257 tellurides, pooled over methods from PBE and r²SCAN to hybrids and G₀W₀, it took 0.2 eV off the gap in the median, and up to 0.6."]}, "values": {"volume_Å3_per_atom": 20.2, "density_g_per_cm3": 7.11, "formation_energy_eV_per_atom": -1.969, "band_gap_eV": 1.19, "least_direct_gap_eV": 1.19, "magnetic_order": "none"}, "structure": {"origin_choice": 2, "cell": {"a": 4.171, "c": 9.286}, "sites": [["La", "2c", 0.25, 0.25, 0.3726], ["Cu", "2a", 0.75, 0.25, 0], ["O", "2b", 0.75, 0.25, 0.5], ["Te", "2c", 0.25, 0.25, 0.8226]], "relaxed_in": "rev-vdW-DF2", "starting_structure": "a calculated one from the Materials Project", "before_relaxation": {"space_group": "P4/nmm", "origin_choice": 2, "cell": {"a": 4.183, "c": 9.385}, "sites": [["La", "2c", 0.25, 0.25, 0.3737], ["Cu", "2a", 0.75, 0.25, 0], ["O", "2b", 0.75, 0.25, 0.5], ["Te", "2c", 0.25, 0.25, 0.8244]]}}, "notes_on_the_results": {"notes": ["Relaxed LaCuOTe: space group P4/nmm, 8 atoms in the primitive cell, 20.20 Å³ per atom, 7.11 g/cm³", "Neighbours: La has 4 O at 2.40 Å and 4 Te at 3.46 Å [LaO₄Te₄ square antiprism; 1 more Te at 4.18 Å]. Cu has 4 Te at 2.66 Å and 4 Cu at 2.95 Å [CuTe₄ tetrahedron, angles 103 to 113°]. O has 4 La at 2.40 Å. Te has 4 Cu at 2.66 Å and 4 La at 3.46 Å. The shortest La–La distance is 3.78 Å.", "Formation energy: −1.969 eV per atom, from double hcp La (space group P6_3/mmc), fcc Cu (space group Fm-3m), O₂ molecules and trigonal Te (space group P3_121).", "Magnetism: no moments survive from a start with parallel spins.", "Band gap (rev-vdW-DF2): 1.19 eV, direct, at Γ. Spin–orbit coupling, which is left out, may narrow this gap. In our tests on 257 tellurides, pooled over methods from PBE and r²SCAN to hybrids and G₀W₀, it took 0.2 eV off the gap in the median, and up to 0.6."]}, "run_times": {"this_calculation": ["VASP, rev-vdW-DF2 single point, 2 runs (8 atoms): 46 s (32 k-points, spin-polarised, light settings) and 74 s (128 k-points) on 16 vCPUs (AMD EPYC).", "The learned potential PET-OMat, finite-difference Hessian to precondition DFT's relaxation (8 atoms): 10 s on 4 vCPUs (AMD EPYC).", "VASP, rev-vdW-DF2 relaxation (8 atoms, 32 k-points, 3 steps): 1.8 min on 16 vCPUs (AMD EPYC).", "VASP, rev-vdW-DF2 single point with band energies (8 atoms, 64 k-points, bands at 61 k-points): 93 s on 16 vCPUs (AMD EPYC).", "Together these used 87 vCPU-minutes."]}}